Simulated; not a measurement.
{"formula": "K3Sc2NpTe6", "space_group": "C2/m", "property": "refractive index and optical absorption", "method": {"name": "r²SCAN+rVV10 by independent particles, moved to HSE06's gap, without excitons, local fields, phonons or spin–orbit coupling", "program": "dft", "known_error": "We have no test on magnets, and in our tests on 54 other crystals with direct gaps over 1.2 eV, it missed the refractive index measured below the gap by 3% on average."}, "notes": ["In a magnet one shift for all transitions is crude, and those within an ion's own shell, which colour many such crystals, are missing. Its magnetic order, with its orbitals, has less symmetry than the given structure, and so adds to any difference between polarisations. Domains, or warmth, would average that part out. With Np, spin–orbit coupling could lower the edge by anything from almost nothing to about 1.2 eV, and no value from this spectrum is corrected for that. If p, d or f levels of Np and Te form a band edge, spin–orbit coupling mixes them, which can brighten a weak or forbidden transition, though not one that parity forbids, and can shrink the spread between polarisations. r²SCAN+rVV10 misplaces the f levels of Np, so the transitions from or to them are unreliable.", "Spin–orbit coupling, which is left out, splits a partly filled f shell, and may change the gap and this spectrum markedly.", "The onsets share the error of HSE06's gap. We have no test on such magnets, and in our tests on four magnetic dioxides of actinides HSE06 missed the measured gap by 0.3 eV on average.", "The remaining notes are on the crystal's structure and ground state.", "A partly filled 5f shell has several states in r²SCAN, and a calculation can end in one that is up to 0.1 eV per atom above the lowest, with another gap and another ranking of the magnetic orders.", "The ground state's moments on neptunium are the spins alone, without the orbital moments that spin–orbit coupling brings. The real moments on neptunium, and their order, may be quite different, or they may vanish.", "The ground state's band edges weren't searched for again with spin–orbit coupling, so its gap with that may be too wide. The ground state's two gaps alone don't show whether spin–orbit coupling has inverted the bands.", "With moments on an open 5f shell, the gap in r²SCAN+rVV10 was typically one to two thirds of HSE06's in our tests, both without spin–orbit coupling, which may narrow them.", "With spin–orbit coupling a gap in r²SCAN+rVV10 is usually too narrow, unless the bands are inverted, so it needn't be nearer the real one than the gap without.", "r²SCAN+rVV10 can choose the wrong magnetic order, or give one to a crystal that really has none."], "caution": "The crystal's structure or ground state is in some doubt; see the notes after the results.", "values": {"refractive_index_at_long_wavelengths": 2.61, "electronic_permittivity": 6.79, "refractive_index_at_589_nm": 3.2, "refractive_index_at_589_nm_by_polarisation": {"perpendicular to the ab plane": 2.69, "at 4° from a": 3.28, "at 4° from b": 3.57}, "birefringence_at_long_wavelengths": 0.316, "birefringence_at_589_nm": 0.88, "abbe_number": null, "onset_of_direct_absorption_at_1_per_μm_eV": 1.83, "onset_above_band_gap_eV": 0.24, "onset_of_direct_absorption_at_10_per_μm_eV": 2.15, "direct_absorption_at_589_nm_per_μm": 8.1, "efficiency_of_an_ideal_solar_cell_0.5_μm_thick_by_direct_absorption_percent": 24.3}, "structure": {"cell": {"a": 7.586, "b": 13.162, "c": 8.472, "beta": 107.51}, "sites": [["K", "2a", 0, 0, 0], ["K", "4g", 0, 0.3391, 0], ["Sc", "4h", 0, 0.1677, 0.5], ["Np", "2d", 0, 0.5, 0.5], ["Te", "4i", 0.2172, 0, 0.7041], ["Te", "8j", 0.2442, 0.3245, 0.7062]], "relaxed_in": "r²SCAN+rVV10", "starting_structure": "a calculated one from the Alexandria database"}, "ground_state": {"method": "r²SCAN+rVV10", "program": "dft", "energy_above_hull_meV_per_atom": 0, "magnetic_order": "antiferromagnetic"}, "notes_on_the_results": {"notes": ["Every transition is moved up by 0.65 eV, which makes the least direct gap 1.60 eV, as in HSE06. That is also its band gap, to within 0.02 eV.", "The transition across r²SCAN+rVV10's least direct gap is weak: its Kane energy 2|p|²/m is 0.10 eV, as a mean over polarisations. The first transition at that point whose mean Kane energy is 1 eV or more lies 1.42 eV higher.", "Some polarisation reaches 1 per μm at 1.69 eV, and at 2.05 eV all of them do, a spread of 0.36 eV. The first polarisation lies at 40° from a and the last nearly perpendicular to the ab plane, 84° apart.", "Up to 9 eV, the mean ε₂, smoothed by 0.1 eV, has peaks of 3.8 at 2.3 eV, 8.5 at 3.2 eV, 6.7 at 5.0 eV and 7.2 at 7.2 eV.", "Light of 589 nm lies above the direct gap, so the index there is the real part of a complex one, which we haven't tested and which can change fast with the wavelength. The mean index doesn't rise from 656 nm to 486, where it is 3.10 and 2.71, so it has no Abbe number.", "Sunlight (AM1.5G) offers 26.1 mA/cm² above the band gap of 1.58 eV, of which a film 500 nm thick on a mirror, with no reflection at its front, absorbs 20.6. With only the radiative loss of a perfect absorber with that gap, a film's efficiency would be 24.3%.", "The remaining notes are on the crystal's structure and ground state.", "In its magnetic order, a distortion strains the crystal by up to 0.2%, which is averaged out in the structure that is given."]}, "run_times": {"this_property": ["HSE06 single point with band energies, 2 runs (24 atoms, 12 k-points, bands at 7 k-points, spin-polarised): 50 to 53 min each on 32 vCPUs (Intel Xeon).", "PBEsol+U single point, with its SCF unconverged (24 atoms, 4 k-points, spin-polarised): 2.5 min on 4 vCPUs (Intel Xeon).", "PBEsol+U single point, 2 runs (24 atoms, 4 k-points, spin-polarised): 37 s to 13 min each on 4 vCPUs (Intel Xeon).", "PBEsol+U search for the lowest filling of the orbitals (24 atoms, 4 k-points, spin-polarised, light settings): 5.5 min on 4 vCPUs (Intel Xeon).", "HSE06 single point with band energies, with its SCF unconverged (24 atoms, 12 k-points, bands at 7 k-points, spin-polarised): 8.5 min on 32 vCPUs (Intel Xeon).", "r²SCAN+rVV10 single point with independent-particle optics, with its SCF unconverged, 4 runs (24 atoms, 60 k-points, spin-polarised): from 5.0 min to 27 min (both of those: 182 empty bands) on 16 vCPUs, summing to 57 min.", "r²SCAN+rVV10 single point with independent-particle optics, 2 runs (24 atoms, 60 k-points, spin-polarised): 55 min (1 k-point for the optics, 84 empty bands) and 2.0 h (182 empty bands, k·p interpolation between the k-points) on 32 vCPUs (Intel Xeon).", "Together these used 169 vCPU-hours."]}}